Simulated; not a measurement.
{"formula": "BaSr7MnFe7O24", "space_group": "R3m", "property": "relaxed structure and formation energy", "method": {"name": "r²SCAN+U (U = 1.7 eV on Mn and 2.5 eV on Fe)", "program": "dft", "known_error": "On oxides and halides with a U in our tests, it missed measured formation enthalpies by 0.03 eV per atom and volumes by 1% on average. Its competing phases and elements may have used any of our builds. Put on one zero, their energies agreed within 0.13 meV per atom in nine of ten, but about one magnetic run in fifty ended in another state."}, "notes": ["A learned potential took the relaxation's first steps, and DFT finished it. No distortion of lower symmetry was looked for, except any that an order of spins or orbitals brings, so the crystal may be unstable against one.", "The hull is built from a list of measured and predicted phases of these elements, in the same method. Most of those were relaxed by a learned potential and then loosely by DFT, which in a few left the potential's cell as it was.", "The energies of the metals with a U, and of O₂, F₂ and Cl₂, each have a shift that is fitted to measured formation enthalpies.", "The states at the Fermi level are averaged over about 0.1 eV.", "A label such as Sr1 counts that element's sites, in the structure's order.", "The formation energy is relative to bcc Ba, fcc Sr (ferromagnetic in r²SCAN, unlike the real metal; the moments lower that metal by about 8 meV per Sr atom), Mn's fitted energy, Fe's fitted energy and O₂'s fitted energy.", "Our list of phases has no other structure of this formula, so none was compared.", "The relaxed crystal is itself among the listed phases, one from the Materials Project.", "r²SCAN+U can choose the wrong magnetic order, or give one to a crystal that really has none."], "caution": "Some of these results are doubtful; see the notes after them.", "structure": {"cell": {"a": 10.92, "c": 13.374}, "sites": [["Ba", "3a", 0, 0, 0.0001], ["Sr", "3a", 0, 0, 0.4991], ["Sr", "9b", 0.1663, 0.8337, 0.3329], ["Sr", "9b", 0.167, 0.833, 0.8333], ["Mn", "3a", 0, 0, 0.2508], ["Fe", "3a", 0, 0, 0.7486], ["Fe", "9b", 0.1658, 0.8342, 0.5827], ["Fe", "9b", 0.1674, 0.8326, 0.0835], ["O", "9b", 0.0843, 0.9157, 0.1695], ["O", "9b", 0.0829, 0.9171, 0.6657], ["O", "9b", 0.2487, 0.7513, 0.4972], ["O", "9b", 0.2507, 0.7493, 1.0001], ["O", "18c", 0.0016, 0.2497, 0.5005], ["O", "18c", 0.0803, 0.4119, 0.6657]], "relaxed_in": "r²SCAN+U (U = 1.7 eV on Mn and 2.5 eV on Fe)", "before_relaxation": {"source": "a calculated one from the Materials Project", "space_group": "R3m", "cell": {"a": 11.109, "c": 13.604}, "sites": [["Ba", "3a", 0, 0, 0], ["Sr", "3a", 0, 0, 0.4995], ["Sr", "9b", 0.1665, 0.8335, 0.3329], ["Sr", "9b", 0.1668, 0.8332, 0.8331], ["Mn", "3a", 0, 0, 0.2506], ["Fe", "3a", 0, 0, 0.7488], ["Fe", "9b", 0.166, 0.834, 0.5827], ["Fe", "9b", 0.1673, 0.8327, 0.0832], ["O", "9b", 0.083, 0.917, 0.1706], ["O", "9b", 0.0831, 0.9169, 0.6656], ["O", "9b", 0.2486, 0.7514, 0.4973], ["O", "9b", 0.2517, 0.7483, 0.9987], ["O", "18c", 0.001, 0.2496, 0.5002], ["O", "18c", 0.0801, 0.4123, 0.6658]]}}, "values": {"formation_energy_eV_per_atom": -2.258, "energy_above_hull_meV_per_atom": 16, "band_gap_eV": 0.0, "states_at_fermi_level_per_eV_per_atom": 0.14, "unenhanced_sommerfeld_coefficient_mJ_per_K2_per_mol_of_atoms": 0.33, "density_g_per_cm3": 5.7, "volume_Å3_per_atom": 11.51, "magnetic_order": "ferromagnetic", "kind_of_order_is_decided_in_this_method": true, "net_moment_μB_per_formula_unit": 31.05, "dimensions_of_bonding": 3, "is_polar": true, "nearest_neighbours_Å": {"Fe–O": 1.9, "Mn–O": 1.91, "Sr–O": 2.68, "Ba–O": 2.77}, "neighbours": {"Ba": "12 O (9 at 2.77 and 3 at 2.78 Å) [BaO₁₂ cuboctahedron]", "Sr1, Sr2 and Sr3": "12 O at 2.68 to 2.75 Å [SrO₁₂ cuboctahedron]", "Mn": "6 O (3 at 1.91 and 3 at 1.93 Å) [MnO₆ octahedron]", "Fe1 and Fe2": "6 O at 1.90 to 1.94 Å [FeO₆ octahedron]", "Fe3": "6 O at 1.93 to 1.96 Å [FeO₆ octahedron]", "O1": "1 Mn at 1.93 Å, 1 Fe at 1.95 Å (Mn–O–Fe 178°), 3 Sr (1 at 2.68 and 2 at 2.72 Å) and 1 Ba at 2.77 Å", "O2 and O5": "2 Fe at 1.90 to 1.94 Å (180° apart) and 4 Sr at 2.72 to 2.75 Å", "O3 and O6": "2 Fe at 1.92 to 1.96 Å (178° apart), 3 Sr at 2.69 to 2.74 Å and 1 Ba at 2.77 to 2.78 Å", "O4": "1 Mn at 1.91 Å, 1 Fe at 1.93 Å (Mn–O–Fe 180°) and 4 Sr (1 at 2.71, 2 at 2.72 and 1 at 2.74 Å)"}, "shortest_distances_of_other_pairs_Å": {"Sr–Mn": 3.32, "Sr–Fe": 3.33, "Ba–Mn": 3.35, "Ba–Fe": 3.36, "Fe–Fe": 3.84, "Mn–Fe": 3.84, "Sr–Sr": 3.85, "Ba–Sr": 3.85}, "lowest_mixture_of_other_formulas": [{"formula": "SrFeO3", "space_group": "Pm-3m", "share_of_atoms": 0.875, "formation_energy_eV_per_atom": -2.236, "structure_is_from": "the Materials Project"}, {"formula": "BaMnO3", "space_group": "P6_3mc", "share_of_atoms": 0.125, "formation_energy_eV_per_atom": -2.539, "structure_is_from": "the Materials Project"}], "energy_above_that_mixture_meV_per_atom": 16}, "notes_on_the_results": {"notes": ["Through its 12 O, Ba shares faces with 6 Sr, 1 Mn and 7 Fe, and corners with 12 Sr. Through its 12 O, Sr1 shares faces with 6 Sr, 1 Mn and 7 Fe, and corners with 12 Sr. Through its 12 O, Sr2 shares faces with 6 Sr, 1 Mn and 7 Fe, and corners with 4 Ba and 8 Sr. Through its 12 O, Sr3 shares faces with 2 Ba, 4 Sr, 1 Mn and 7 Fe, and corners with 12 Sr. Through its 6 O, Mn shares faces with 1 Ba and 7 Sr, and corners with 6 Fe. Through their 6 O, Fe1 and Fe2 each share faces with 1 Ba and 7 Sr, and corners with 6 Fe (Fe–O–Fe 178 to 180°). Through its 6 O, Fe3 shares faces with 1 Ba and 7 Sr, and corners with 2 Mn and 4 Fe (Fe–O–Fe 178 to 180°).", "Occupations of the d shells' natural orbitals, out of 1 for each spin, with U = 2.5 eV on Fe and 1.7 eV on Mn: Mn, majority 0.99 × 3, 0.55 × 2 and minority 0.26 × 2, 0.13 × 3; Fe1, majority 1.00 × 3, 0.87 × 2 and minority 0.28 × 2, 0.17 × 3; Fe2, majority 1.00 × 3, 0.86, 0.84 and minority 0.30, 0.29, 0.18 × 3; Fe3, majority 1.00 × 3, 0.90 × 2 and minority 0.28, 0.27, 0.16 × 3.", "The electrons with a U may settle in several states, and this is the lowest that a search found in this cell.", "The crystal comes out as a metal with its U, which suits insulators: a U favours moments, and an order of charges or orbitals that would open a gap can be missed."]}, "run_times": {"relaxation_and_ground_state": ["The learned potential PET-OMat, first guess at the structure, which DFT may not use (40 atoms): 12 s on 4 vCPUs (AMD EPYC).", "r²SCAN+U single point, 37 runs (spin-polarised): from 17 s (40 atoms, 3×3×3 k-mesh, light settings) to 2.0 min (80 atoms, 64 k-points, light settings) on 16 vCPUs, summing to 27 min.", "r²SCAN+U single point (40 atoms, 54 k-points, light settings): 83 s on 4 vCPUs (AMD EPYC).", "r²SCAN+U search for the lowest filling of the orbitals, 2 runs (40 atoms, 2×2×2 k-mesh, spin-polarised, light settings): 43 to 88 s each on 4 vCPUs (AMD EPYC).", "r²SCAN+U relaxation, 2 runs (40 atoms, 108 k-points, spin-polarised, 5 steps): 73 to 76 s each on 16 vCPUs (AMD EPYC).", "r²SCAN+U single point with band energies, 2 runs (40 atoms, 256 k-points, spin-polarised): 87 s (bands at 3 k-points) and 2.8 min (bands at 69 k-points) on 16 vCPUs (AMD EPYC).", "Together these used 9.4 vCPU-hours."]}}